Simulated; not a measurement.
{"property": "how strain changes a point defect's energies", "host": "WC-type TaN", "formula": "TaN", "defect": "Rh on a site of Ta", "symbol": "Rh_Ta", "method": "Plane-wave PAW DFT, in a supercell of 96 sites with 5×5×4 k-points, Methfessel–Paxton smearing of 0.2 eV and the defect's own symmetry, at 0 K and without vibrations, dispersion or spin–orbit coupling. It started on that site and was rattled and relaxed, and no other site was searched. PBEsol relaxed the atoms to 0.005 eV/Å without strain, and to 0.01 at each strain of the series. r²SCAN and RPBE each moved the atoms again, without strain. Each method has its own lattice and elastic constants, and its cutoff's middle is 510 eV in PBEsol, 570 eV in r²SCAN and 510 eV in RPBE. Each relaxed cell was searched for lower electronic states of that symmetry. A strained one starts from the unstrained structure and magnetic order, so another form may come lower under strain. Dipoles come from the stress less the perfect supercell's, averaged over the defect's own symmetry.", "known_error": "On about 4×4×4 k-points the main method (PBEsol, or RPBE in Fe, Co and Ni) missed 63 measured volumes of solutes and vacancies in elemental metals by just over 25% of their mean size on average, with every clear sign right, which narrowly fails a mark that was set beforehand. It was worst in iron and for both vacancies that were checked, whose contractions came out about twice the measured ones. No compound was checked. The series' departures from straight lines depend on the k-mesh, and are unsure.", "definitions": "Strain and stress are positive in tension. The conventional cell's a lies along x and its b in the plane of x and y, and tensors are listed as xx, yy, zz, yz, xz and xy. The elastic dipole is minus the formation energy's slope in the strain, with the atoms' chemical potentials fixed. The relaxation volume is that energy's slope in the pressure, where 1 Å³ is 6.24 meV/GPa. It's the crystal's change of volume at a fixed number of sites. An atom's listed neighbours are only its nearest, and may leave out bonds that are over about a tenth longer. Under biaxial strain the crystal is a film on the named plane with a free face, and under uniaxial stress a bar along the named direction with free sides, both by linear elasticity.", "notes": ["In this host the slopes under biaxial strain or uniaxial stress may depend on the k-mesh. In three of eight repeats on a finer k-mesh in non-cubic metals, a single defect's slope under biaxial strain or uniaxial stress moved by 12 to 17%, while its volume held.", "In r²SCAN the program doubted the state or energy of the defect (carriers_across_gap)."], "host_crystal": {"space_group": "P-6m2", "a_b_c_Å": {"PBEsol": [2.924, 2.924, 2.871], "r²SCAN": [2.936, 2.936, 2.885], "RPBE": [2.964, 2.964, 2.913]}, "volume_per_atom_Å3": {"PBEsol": 10.63, "r²SCAN": 10.77, "RPBE": 11.08}, "bulk_modulus_GPa": {"PBEsol": 359, "r²SCAN": 356, "RPBE": 319}, "elastic_constants_in_PBEsol_GPa": {"C11": 666, "C12": 216, "C13": 156, "C33": 852, "C44": 254, "C66": 225}}, "structure_in_PBEsol": {"point_group_within_0.04_Å": "3m", "in_words": "One Rh has 3 N at 2.15 Å, and lies 0.31 Å from a site of Ta, which in the perfect crystal has 6 neighbours at a mean 2.22 Å.", "nearest_atoms_Å": ["Rh 0.00 0.00 0.00", "N 1.56 -0.90 1.18", "N -1.56 -0.90 1.18", "N 0.00 1.80 1.18"]}, "Bader_charges_and_volumes_in_PBEsol": "Rh +0.02 e and 14.4 Å³; the perfect host's N -1.57 e and 9.6 Å³; the perfect host's Ta +1.57 e and 11.6 Å³", "elastic_dipole_eV": {"PBEsol": [1.4, 1.4, -1.1, 0.0, 0.0, 0.0], "r²SCAN": [1.9, 1.9, -0.6, 0.0, 0.0, 0.0], "RPBE": [2.3, 2.3, -0.5, 0.0, 0.0, 0.0]}, "relaxation_volume_Å3": {"PBEsol": 0.3, "r²SCAN": 0.5, "RPBE": 0.7}, "slopes_of_the_formation_energy": {"meV_per_%_of_biaxial_strain": {"(0 0 1)": {"PBEsol": -33, "r²SCAN": -40, "RPBE": -49}}, "meV_per_%_of_strain_under_uniaxial_stress": {"[1 0 0]": {"PBEsol": -12, "r²SCAN": -14, "RPBE": -17}}}, "agreement_of_the_methods": "Each of the defect's volumes and slopes has 3 methods. Of the 3 that aren't close to zero, they agree on every sign, and their range is a median 33% of the largest size.", "series_in_PBEsol": {"hydrostatic_pressure": {"volume_change_%": [-1.5, 0.0, 1.5], "pressure_GPa": [5.57, 0.0, -5.19], "defect": {"change_in_formation_energy_meV": [7, 0, -13], "mean_distance_from_Rh_to_its_3_nearest_N_Å": [2.143, 2.154, 2.164]}}, "biaxial_strain_on_(0 0 1)": {"strain_%": [-2.0, -1.0, 0.0, 1.0, 2.0], "stress_GPa": [-17.87, -8.59, 0.0, 7.93, 15.24], "volume_change_per_unit_strain": 1.63, "defect": {"change_in_formation_energy_meV": [22, 22, 0, -44, -110], "mean_distance_from_Rh_to_its_3_nearest_N_Å": [2.122, 2.137, 2.154, 2.171, 2.19]}}, "uniaxial_stress_along_[1 0 0]": {"strain_%": [-1.0, 0.0, 1.0], "stress_GPa": [-6.01, 0.0, 5.63], "volume_change_per_unit_strain": 0.58, "defect": {"change_in_formation_energy_meV": [9, 0, -14], "mean_distance_from_Rh_to_its_3_nearest_N_Å": [2.148, 2.154, 2.159]}}}, "run_times": ["PBEsol relaxation, in the DFT code (96 atoms): 68 s on 32 vCPUs (AMD EPYC).", "PBEsol relaxation and search for lower states of the perfect supercell, in the DFT code (96 atoms): 102 s on 32 vCPUs (AMD EPYC).", "PBEsol relaxation and search for lower states, in the DFT code (96 atoms): 491 s on 32 vCPUs (AMD EPYC).", "PBEsol relaxations and searches for lower states under strain of the perfect supercell, in the DFT code, 3 runs (96 atoms): 244 to 500 s each on 32 vCPUs (AMD EPYC).", "PBEsol relaxations and searches for lower states under strain, in the DFT code, 3 runs (96 atoms): 1,465 to 1,664 s each on 32 vCPUs (AMD EPYC, Intel Xeon).", "r²SCAN relaxation and search for lower states of the perfect supercell, in the DFT code (96 atoms): 177 s on 32 vCPUs (AMD EPYC).", "r²SCAN relaxation and search for lower states, in the DFT code (96 atoms): 897 s on 32 vCPUs (AMD EPYC).", "RPBE relaxation and search for lower states of the perfect supercell, in the DFT code (96 atoms): 99 s on 32 vCPUs (AMD EPYC).", "RPBE relaxation and search for lower states, in the DFT code (96 atoms): 825 s on 32 vCPUs (Intel Xeon)."]}